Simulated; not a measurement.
{"property": "binding of a point defect to a dislocation", "host": "Si", "host_structure": "diamond-cubic", "dislocation": "90° Shockley partial", "burgers_vector": "1/6⟨112⟩, 2.22 Å long", "line": "⟨110⟩", "glide_plane": "{111}", "form": "glide set, with the single-period reconstruction, which in r²SCAN lies 0.06 eV/Å above the lowest form found", "defect": "interstitial Ta", "series": ["Interstitials at the 90° Shockley partial (single period) in Si, by defect", "Interstitial Ta at the dislocations of Si, by dislocation", "Interstitial Ta at the 90° Shockley partial (single period) in diamond-cubic elements, by host"], "definition": "The defect's energy in the perfect crystal less that at its best place found at the core, each over the same cell without it, so that a positive value means attraction. The defect is defined by the atoms added and removed, and may take any shape. The main value has the Fermi level at the middle of each method's own gap, and on each side the charge that HSE06 makes stable there, among those found. The cores' own bands keep their filling.", "cell": "A periodic cell of 576 atoms, 15.4 Å long along the line, has two straight dislocations of opposite sign, joined by a ribbon of intrinsic stacking fault. Each lies 19 Å from the nearest other, and the cell was strained to cancel its mean stress, except along the line. One dislocation takes the defect.", "method": "Plane-wave PAW DFT in our DFT code, at 0 K, with no vibrations or spin–orbit coupling. Every run has a cutoff of 330 eV (the middle of its fade, and below the program's default for many elements) and Gaussian smearing of 0.01 eV. r²SCAN relaxed the structures, at its own lattice. The values in HSE06 and a dielectric-dependent r²SCAN hybrid (8.5% exact exchange, which is 1/ε∞ in r²SCAN) are single points on those. Each supercell's energy follows our DFT code's search for lower electronic states, magnetic ones included. The reference is a perfect supercell of 576 atoms with the same length along the line. Forces are under 0.02 eV/Å, at the k-point (¼, ¼, ¼). Charged cells have Kumagai and Oba's correction, with r²SCAN's static permittivity (a mean of 11.7), and the two cells are aligned by the potential at the atoms farthest from the cores. A charge counts only where our own test finds its carriers bound to the defect, and not spread through the cell or along a core. A carrier that only a hybrid's own relaxation would trap is missed.", "search": "At the core the learned potential PET-MAD made 96 relaxations, from unlike hollows and other places and from random leaps. At each charge of the main search another learned potential relaxed 76 starts. In 248 more in all, the interstitial had changed places with a near atom. DFT relaxed 28 structures: the lowest of those, and at other charges its own lowest. The perfect crystal was searched likewise, with 4 in DFT.", "known_errors": "This kind of calculation missed its small check against measurements. In Si, r²SCAN binds neutral O 44% and neutral B 90% more strongly than measured, and neutral Au 53% more weakly, though measurements average over sites. A weaker check of sites, mostly against images of nitride alloys, passed with 9 of 10: in eight cases in GaN, AlN and diamond (four from one experiment) r²SCAN puts the solute on the observed side of the core, as its size alone would, and in GaN it picks the dislocation that gathers more Al, but not the one that gathers more Mg. Binding energies in other hosts, and the charge levels, are unchecked. In 15 repeats, a cell with 1.8 times the atoms changed r²SCAN's binding by 0.025 eV (3%) on average, and by up to 0.08 eV (20%) for a charged dopant in GaAs. In 5, a longer line changed it by 0.016 eV (1%) on average. In 29 random cases, two searches from different seeds, one twice as wide and neither with exchanges of atoms, gave main values within 0.05 eV in 25. For a vacancy and an interstitial in SiC they differed by 0.6 and 0.7 eV (19 and 66%). In 6 cases the energy at some charge differed by over 0.1 eV, so the other charges and the levels are less sure. On 67 bindings in 14 semiconductors, r²SCAN in VASP differed by 0.024 eV (2%) on average, and at most by 0.18 eV (43%), for Cu in InP. That leaves out five in which VASP ended in another spin state, and those in which it gave no value. In 58 tests of r²SCAN, PBEsol and RPBE on small cells, these settings gave forces within 0.5% of those at 600 eV with the default cores.", "doubts": ["Some of these results are doubtful; see the notes after them."], "charge": {"at_the_core": 0, "in_the_perfect_crystal": 0}, "binding_energy_eV": {"r²SCAN": 0.88, "HSE06": 1.01, "dielectric-dependent r²SCAN hybrid": 0.93}, "agreement": "All find attraction. They span 0.13 eV, or 14% of their mean size.", "by_charge": {"+3": {"r²SCAN at the core": "leaves holes in a band", "r²SCAN in the perfect crystal": "not calculated"}, "+2": {"r²SCAN at the core": "10 Si at 2.45–2.98 Å, 1.0 μB, but not stable while the clean core is neutral, so the core itself may hold these carriers", "r²SCAN in the perfect crystal": "10 Si at 2.49–2.79 Å, 3.0 μB"}, "+1": {"r²SCAN at the core": "9 Si at 2.36–2.94 Å, 0.0 μB", "r²SCAN in the perfect crystal": "10 Si at 2.45–2.86 Å, 0.0 μB", "binding_eV": {"r²SCAN": 0.94, "HSE06": 1.01}}, "0": {"r²SCAN at the core": "8 Si at 2.38–2.85 Å, 1.0 μB", "r²SCAN in the perfect crystal": "10 Si at 2.45–2.81 Å, 1.0 μB", "binding_eV": {"r²SCAN": 0.88, "HSE06": 1.01}}, "−1": {"r²SCAN at the core": "8 Si at 2.39–2.80 Å, 0.0 μB, but not stable while the clean core is neutral, so the core itself may hold these carriers", "r²SCAN in the perfect crystal": "10 Si at 2.46–2.77 Å, 0.0 μB"}, "−3": {"r²SCAN at the core": "leaves electrons in a band", "r²SCAN in the perfect crystal": "not calculated"}}, "charge_levels": {"about": "Transitions between the charges that count, in eV above the perfect crystal's valence edge, so with no shallow, hydrogen-like ones. HSE06 has only the charges that r²SCAN makes stable in or near its gap, at the core or in the crystal. The core's are given only within the window in which the clean core stays neutral, as judged by the clean array's bands and by opening a bond to trap two carriers.", "r²SCAN": {"crystal's_gap": 0.77, "in_the_perfect_crystal": {"+2/+1": 0.13, "+1/0": 0.27, "0/−1": 0.65}, "window": [0.08, 0.59], "at_the_core": {"+1/0": 0.33}, "binding_eV_with_the_Fermi_level_at_the_window's_ends": [0.88, 0.88]}, "HSE06": {"crystal's_gap": 1.15, "in_the_perfect_crystal": {"+2/+1": 0.38, "+1/0": 0.55, "0/−1": 0.98}, "window": [0.1, 0.98], "at_the_core": {"+1/0": 0.55}, "binding_eV_with_the_Fermi_level_at_the_window's_ends": [0.73, 1.01]}}, "by_place": {"about": "r²SCAN's binding at each unlike place that it relaxed, with the charge +1 there and in the perfect crystal.", "columns": ["x from the core's middle (Å)", "y", "the clean site's volume (% over the crystal's)", "nearest atoms", "binding (eV)"], "rows": [[0.3, 1.0, 2.1, "9 Si at 2.36–2.94 Å", 0.94], [-2.9, 1.1, 0.9, "10 Si at 2.52–2.94 Å", 0.8], [0.1, 1.1, 1.8, "8 Si at 2.41–3.01 Å", 0.79], [0.8, -1.7, -1.9, "10 Si at 2.47–3.05 Å", 0.78], [-2.9, 1.0, 1.8, "8 Si at 2.45–2.95 Å", 0.73], [-0.5, 1.8, 3.9, "10 Si at 2.46–3.01 Å", 0.45], [-3.2, -1.1, -1.0, "9 Si at 2.49–3.07 Å", 0.25], [2.9, 4.3, 3.8, "10 Si at 2.47–2.93 Å", 0.17]]}, "structures_in_r²SCAN": {"about": "Of the main states. Atoms are given in Å from the guest, with z along the line, and at the core y normal to {111}. The crystal's nearest neighbours are 2.36 Å apart. An interstitial's clean site is the six nearest atoms of the clean cell. A Löwdin charge depends on its basis, and suits only a comparison of the two places.", "clean_core": {"period_ang": 3.85, "in_7.70_ang_of_line": {"rings_of_3_4_5_or_7_atoms": {"5": 2, "7": 6}, "atoms_without_their_four_usual_neighbours": {}}, "shortest_and_longest_bonds_ang": {"Si–Si": [2.31, 2.45]}, "least_and_greatest_bond_angle_deg": [97, 134]}, "at_the_core": {"ang_from_the_core's_middle": 1.1, "side": "away from the extra half-plane (stretched)", "clean_site's_Voronoi_volume_percent_over_the_crystal's": 2.1, "electron's_potential_energy_at_the_clean_site_over_the_far_atoms'_eV": -0.17, "nearest_atoms": "8 Si at 2.38–2.85 Å", "host_atoms_that_moved_over_0.3_bonds": 0, "Lowdin_charge_e": 0.17, "moment_added_to_the_cell_muB": 1.0, "guest's_Hirshfeld_moment_muB": 0.47, "atoms": ["Ta 0.00 0.00 0.00", "Si 1.29 -1.91 0.63", "Si -2.43 -0.59 0.12", "Si 0.41 2.52 0.32", "Si -0.84 -1.39 -2.07", "Si -1.22 -1.41 1.94", "Si 2.13 -0.71 -1.49", "Si -2.02 1.79 0.22", "Si 1.61 1.64 -1.68", "Si 1.63 1.66 2.23", "Si 2.00 -0.72 2.51", "Si 1.20 -1.65 -3.37"]}, "in_the_perfect_crystal": {"nearest_atoms": "10 Si at 2.45–2.81 Å", "host_atoms_that_moved_over_0.3_bonds": 0, "Lowdin_charge_e": 0.03, "moment_added_to_the_cell_muB": 1.0, "guest's_Hirshfeld_moment_muB": 0.33, "relaxation_volume_from_the_cell's_pressure_ang3": 6.5, "atoms": ["Ta 0.00 0.00 0.00", "Si 1.13 -0.79 2.03", "Si -2.32 -0.80 0.05", "Si -0.03 2.46 0.05", "Si 1.19 -0.84 -2.05", "Si 1.13 1.55 -1.95", "Si -1.09 -1.58 -1.95", "Si 2.24 -1.58 -0.03", "Si -2.29 1.62 0.01", "Si -1.15 -1.62 1.99", "Si 1.14 1.62 1.99"]}}, "notes_on_the_results": {"doubts": ["With the guest taken out again, the dislocation relaxed up to 0.33 eV below the clean cell in r²SCAN. In every method such a fall is taken off the binding of each state whose core has changed in that way, which the main one's hasn't. A state that is only about halfway there is unsure by the whole fall, and a level includes any difference between its two charges' falls."]}, "run_times": ["r²SCAN relaxation of the host alone in the dipole's cell, with a search for lower electronic states, in our DFT code (576 atoms): 340 s on 32 vCPUs (AMD EPYC).", "a search of a defect's sites and shapes, with the learned potential PET-MAD, 2 runs (576 atoms): 142 to 455 s each on 16 vCPUs (AMD EPYC, Intel Xeon).", "r²SCAN relaxation of the defect in the dipole's cell, with a search for lower electronic states, in our DFT code, 28 runs (577 atoms): 43 to 179 s each on one H100.", "relaxations with a learned potential, and not DFT, 20 runs (577 atoms): 5 to 20 s each on one shared H100.", "r²SCAN relaxation of the host after the guest has left, in the dipole's cell, with a search for lower electronic states, in our DFT code, 5 runs (576 atoms): 25 to 34 s each on one H100.", "HSE06 single point of the defect in the dipole's cell, with a search for lower electronic states, in our DFT code, 5 runs (577 atoms): 60 to 81 s each on one H100.", "HSE06 single point of the host alone in the dipole's cell, with a search for lower electronic states, in our DFT code (576 atoms): 47 s on one H200.", "r²SCAN relaxation of carriers that the clean core traps, in the dipole's cell, with a search for lower electronic states, in our DFT code, 2 runs (576 atoms): 328 to 1,663 s each on 32 vCPUs (AMD EPYC).", "dielectric-dependent r²SCAN hybrid single point of the defect in the dipole's cell, with a search for lower electronic states, in our DFT code (577 atoms): 78 s on one H100.", "dielectric-dependent r²SCAN hybrid single point of the host alone in the dipole's cell, with a search for lower electronic states, in our DFT code (576 atoms): 59 s on one H200.", "r²SCAN relaxation of the host alone in the perfect supercell, with a search for lower electronic states, in our DFT code (576 atoms): 321 s on 32 vCPUs (AMD EPYC).", "r²SCAN relaxation of the defect in the perfect supercell, with a search for lower electronic states, in our DFT code, 4 runs (577 atoms): 45 to 161 s each on one H100.", "HSE06 single point of the defect in the perfect supercell, with a search for lower electronic states, in our DFT code, 4 runs (577 atoms): 57 to 156 s each on one H100.", "HSE06 single point of the host alone in the perfect supercell, with a search for lower electronic states, in our DFT code (576 atoms): 47 s on one H100.", "dielectric-dependent r²SCAN hybrid single point of the defect in the perfect supercell, with a search for lower electronic states, in our DFT code (577 atoms): 93 s on one H100.", "dielectric-dependent r²SCAN hybrid single point of the host alone in the perfect supercell, with a search for lower electronic states, in our DFT code (576 atoms): 56 s on one H200.", "HSE06 single point of the host after the guest has left, in the dipole's cell, with a search for lower electronic states, in our DFT code (576 atoms): 64 s on one H100."]}